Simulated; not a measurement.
{"formula": "Pr2Rh3Si", "space_group": "R-3m", "property": "electric field gradients and quadrupole couplings", "method": {"name": "r²SCAN", "program": "our DFT code", "known_error": "In our tests on 74 crystals, 83 quadrupole couplings of various elements lay typically 10% from the measured ones, and within 25% four times in five, though small ones can be far off."}, "notes": ["The gradients are for atoms at rest. Vzz is the tensor's principal value of largest size.", "In our tests on five metals of lanthanides with 4f in the core, each relaxed in both codes, our DFT code's and VASP's gradients at atoms other than the lanthanide and Pt differed by up to a quarter, and small ones and their asymmetries by more.", "The remaining notes are on the crystal's structure and ground state.", "Pr is calculated as trivalent, with its 4f electrons held in the core, so their moment and levels are left out. Its PAW file is pslibrary's, regenerated with an added f projector that was set by agreement with VASP."], "caution": "Some of these results are doubtful; see the notes after them.", "structure": {"cell": {"a": 5.667, "c": 11.876}, "sites": [["Pr", "6c", 0, 0, 0.3711], ["Rh", "9d", 0.5, 0, 0.5], ["Si", "3a", 0, 0, 0]], "relaxed_in": "r²SCAN", "starting_structure": "a calculated one from the Materials Project"}, "values": {"sites": {"Pr": {"Vzz_1e21_V_per_m2": null}, "Rh": {"Vzz_1e21_V_per_m2": 8.91, "asymmetry": 0.69, "Vzz_axis": "at 59° to its shortest bond (to Si)"}, "Si": {"Vzz_1e21_V_per_m2": -1.54, "asymmetry": 0.0}}}, "ground_state": {"method": "r²SCAN", "program": "our DFT code", "energy_above_hull_meV_per_atom": 58, "magnetic_order_without_4f_moments": "none"}, "notes_on_the_results": {"notes": ["In 10²¹ V/m², Vzz comes out as +11.8 (asymmetry 0.00) at Pr. That isn't given as a value, since the 4f electrons are frozen as a round shell, which leaves out their own gradient.", "By Löwdin's projections, Rh's d orbitals hold 8.39 electrons, and dxy + dx²−y² − (dxz + dyz)/2 − dz² is −0.07, with z along the axis of Vzz. These counts move charge from anions to cations, so they compare only between sites with like neighbours, and to about 0.03 electron. A positive imbalance makes Vzz more positive, but uneven p orbitals, which aren't counted, often outweigh it.", "At Si, a coarser mesh of k-points may change the gradient by up to a quarter, or by 0.04 × 10²¹ V/m² where it is small."]}, "run_times": {"this_property": ["Our DFT code, r²SCAN single point with electric field gradients (6 atoms, 16×16×16 k-mesh): 14 s on 16 vCPUs (AMD EPYC).", "Our DFT code, r²SCAN single point with electric field gradients (6 atoms, 13×13×13 k-mesh): 26 s on 4 vCPUs (AMD EPYC).", "Our DFT code, r²SCAN single point (6 atoms, 10×10×10 k-mesh): 20 s on 4 vCPUs (AMD EPYC).", "Together these used 6.8 vCPU-minutes."]}}